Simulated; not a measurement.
{"formula": "RbHgF2", "space_group": "Pm", "property": "electric field gradients and quadrupole couplings", "method": {"name": "r²SCAN", "program": "dft", "known_error": "These runs use's own PAW data, which differ from the ground state's."}, "notes": ["The gradients are for atoms at rest. Vzz is the tensor's principal value of largest size. A coupling is the size of eQVzz/h, for the isotope's tabulated quadrupole moment Q (Stone, IAEA, INDC(NDS)-0833, 2021). A site's number counts its element's sites in the structure's order.", "Spin–orbit coupling is left out, which can move the gradients at and beside Hg. In our tests it moved some heavy elements' by next to nothing, and Bi's in Bi₂Se₃ by over half.", "The remaining notes are on the crystal's structure and ground state.", "The gap of a halide in r²SCAN is typically 25 to 35% too narrow, by our tests."], "caution": "Some of these results are doubtful; see the notes after them.", "structure": {"cell": {"a": 7.428, "b": 3.652, "c": 7.079, "beta": 105.39}, "sites": [["Rb", "1a", 0, 0, 0], ["Rb", "1b", 0.3805, 0.5, 0.6711], ["Hg", "1a", 0.5975, 0, 0.1831], ["Hg", "1a", 0.8913, 0, 0.4685], ["F", "1a", 0.1752, 0, 0.4129], ["F", "1a", 0.3489, 0, -0.0436], ["F", "1b", -0.002, 0.5, 0.6893], ["F", "1b", 0.7053, 0.5, -0.01]], "relaxed_in": "r²SCAN", "starting_structure": "a calculated one from the Alexandria database"}, "values": {"sites": {"Rb1": {"Vzz_1e21_V_per_m2": -4.95, "asymmetry": 0.74, "isotope": "87Rb", "quadrupole_coupling_size_MHz": 16.0, "highest_NQR_line_MHz": 8.69}, "Rb2": {"Vzz_1e21_V_per_m2": -7.66, "asymmetry": 0.12, "isotope": "87Rb", "quadrupole_coupling_size_MHz": 24.7, "highest_NQR_line_MHz": 12.4}, "Hg1": {"Vzz_1e21_V_per_m2": -44.7, "asymmetry": 0.07, "Vzz_axis": "towards a neighbouring F", "isotope": "201Hg", "quadrupole_coupling_size_MHz": 418, "highest_NQR_line_MHz": 209}, "Hg2": {"Vzz_1e21_V_per_m2": -31.6, "asymmetry": 0.09, "Vzz_axis": "at 37° to its shortest bond (to F)", "isotope": "201Hg", "quadrupole_coupling_size_MHz": 295, "highest_NQR_line_MHz": 148}, "F1": {"Vzz_1e21_V_per_m2": 7.93, "asymmetry": 0.11}, "F2": {"Vzz_1e21_V_per_m2": 11.3, "asymmetry": 0.03}, "F3": {"Vzz_1e21_V_per_m2": -5.56, "asymmetry": 0.82}, "F4": {"Vzz_1e21_V_per_m2": -3.01, "asymmetry": 0.23}}}, "ground_state": {"method": "r²SCAN", "program": "dft", "energy_above_hull_meV_per_atom": 56, "magnetic_order": "none"}, "notes_on_the_results": {"notes": ["We haven't compared a gradient at Hg1 and Hg2 with measurement, so the known error doesn't cover it.", "Where the asymmetry is near 1, Vzz's sign and axis say little.", "The remaining notes are on the crystal's structure and ground state.", "The crystal's relaxation moved far from the starting structure."]}, "run_times": {"this_property": ["r²SCAN single point with electric field gradients (8 atoms, 200 k-points): 20 s on 4 vCPUs (Intel Xeon)."]}}